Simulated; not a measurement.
{"formula": "Sc5NiGa2", "space_group": "Pbam", "property": "relaxed structure and formation energy", "method": {"name": "r²SCAN", "program": "dft", "known_error": "On alloys and other crystals with few anions or none in our tests, it missed measured formation enthalpies by 0.05 eV per atom and volumes by 1.5% on average. Its competing phases and elements may have used any of our builds. Put on one zero, their energies agreed within 0.13 meV per atom in nine of ten, but about one magnetic run in fifty ended in another state."}, "notes": ["A learned potential took the relaxation's first steps, and DFT finished it. No distortion of lower symmetry was looked for, except any that an order of spins or orbitals brings, so the crystal may be unstable against one.", "The hull is built from a list of measured and predicted phases of these elements, in the same method. Most of those were relaxed by a learned potential and then loosely by DFT, which in a few left the potential's cell as it was.", "In our tests the cohesive energies of 22 transition metals missed by 0.4 eV per atom on average, and a compound carries its elements' errors in proportion.", "The states at the Fermi level are averaged over about 0.1 eV.", "A label such as Sc1 counts that element's sites, in the structure's order.", "The formation energy is relative to hcp Sc (ferromagnetic in r²SCAN, unlike the real metal; the moments lower that metal by about 40 meV per Sc atom), ferromagnetic fcc Ni and α-Ga.", "Our list of phases has no other structure of this formula, so none was compared."], "values": {"formation_energy_eV_per_atom": -0.489, "energy_above_hull_meV_per_atom": 56, "cohesive_energy_eV_per_atom": 4.3, "band_gap_eV": 0.0, "states_at_fermi_level_per_eV_per_atom": 0.69, "unenhanced_sommerfeld_coefficient_mJ_per_K2_per_mol_of_atoms": 1.62, "density_g_per_cm3": 4.47, "volume_Å3_per_atom": 19.65, "magnetic_order": "none", "dimensions_of_bonding": 3, "is_polar": false, "nearest_neighbours_Å": {"Sc–Ni": 2.57, "Sc–Ga": 2.82}, "neighbours": {"Sc1": "4 Ga at 2.92 Å, 8 Sc (4 at 3.14, 2 at 3.33 and 2 at 3.40 Å) and 2 Ni at 3.16 Å", "Sc2": "1 Ni at 2.57 Å, 4 Ga (2 at 2.82 and 2 at 3.02 Å) and 8 Sc at 3.26 to 3.40 Å", "Sc3": "2 Ni at 2.66 Å, 3 Ga (1 at 2.84, 1 at 2.93 and 1 at 3.08 Å) and 7 Sc at 3.00 to 3.37 Å", "Ni": "8 Sc (2 at 2.57, 4 at 2.66 and 2 at 3.16 Å) [distorted cube]", "Ga": "9 Sc at 2.82 to 3.08 Å"}, "shortest_distances_of_other_pairs_Å": {"Ni–Ga": 3.75, "Ga–Ga": 3.78}, "lowest_mixture_of_other_formulas": [{"formula": "Sc8NiGa3", "space_group": "P6_3mc", "share_of_atoms": 0.6, "formation_energy_eV_per_atom": -0.524, "structure_is_by_analogy": true}, {"formula": "Sc3Ga2", "space_group": "I4/mcm", "share_of_atoms": 0.25, "formation_energy_eV_per_atom": -0.643, "structure_is_from": "the Materials Project"}, {"formula": "ScNi", "space_group": "Pm-3m", "share_of_atoms": 0.15, "formation_energy_eV_per_atom": -0.466, "structure_is_from": "the Materials Project"}], "energy_above_that_mixture_meV_per_atom": 56}, "structure": {"cell": {"a": 6.319, "b": 11.355, "c": 4.381}, "sites": [["Sc", "2a", 0, 0, 0], ["Sc", "4g", 0.1268, 0.2848, 0], ["Sc", "4h", 0.1799, 0.5863, 0.5], ["Ni", "2c", 0, 0.5, 0], ["Ga", "4h", 0.1105, 0.8416, 0.5]], "relaxed_in": "r²SCAN", "before_relaxation": {"source": "a guess, made by putting other elements into a known structure and scaling its cell", "space_group": "Pbam", "cell": {"a": 6.204, "b": 11.392, "c": 4.487}, "sites": [["Sc", "2a", 0, 0, 0], ["Sc", "4g", 0.1214, 0.2851, 0], ["Sc", "4h", 0.1752, 0.5908, 0.5], ["Ni", "2c", 0, 0.5, 0], ["Ga", "4h", 0.1203, 0.8455, 0.5]]}}, "notes_on_the_results": {"notes": ["No lower state came from starting with parallel spins. The first, coarse run had moments, which died in the relaxation."]}, "run_times": {"relaxation_and_ground_state": ["The learned potential PET-OMat, first guess at the structure, which DFT may not use (16 atoms): 10 s on 4 vCPUs (AMD EPYC).", "r²SCAN single point, 2 runs (16 atoms): 34 s (96 k-points, light settings) and 71 s (36 k-points, spin-polarised) on 4 vCPUs (Intel Xeon).", "r²SCAN single point, 3 runs (16 atoms): from 9 s (288 k-points) to 20 s (96 k-points, spin-polarised, light settings) on 16 vCPUs, summing to 43 s.", "r²SCAN relaxation, 2 runs (16 atoms, 126 k-points, spin-polarised, 7 steps): 38 to 92 s each on 16 vCPUs.", "r²SCAN single point with band energies (16 atoms, 140 k-points, bands at 165 k-points): 27 s on 16 vCPUs (Intel Xeon).", "Together these used 61 vCPU-minutes."]}}